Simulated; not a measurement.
{"property": "hyperfine couplings of a paramagnetic defect, as ESR and ENDOR would see them", "host": "rutile TiO₂", "formula": "TiO2", "defect": "Mn on a site of Ti", "symbol": "Mn_Ti", "charge": -2, "spin_S": "5/2", "method": "Every coupling is calculated by DFT, and not measured, in the plane-wave PAW program VASP 6.6.1 (a patched build), with the tensors as in Szász, Hornos, Marsman and Gali (Phys. Rev. B 88, 075202). Each is under its method's name: the screened hybrid HSE06; DD-PBE0, an unscreened hybrid with a share of 1/ε∞ = 0.143 of exact exchange (with ε∞ from r²SCAN in our DFT code); the meta-GGA r²SCAN; or the GGA PBEsol. With less exact exchange a trapped carrier tends to spread further. The cell has 144 sites, on r²SCAN's lattice from our DFT code, with the Γ point alone, a cutoff of 400 eV and the PAW files Mn_pv, O and Ti_sv. The starting structure and the spin came from an earlier search over sites, shapes and spins, in r²SCAN and HSE06 in our DFT code. HSE06 relaxed it at that spin, aiming at forces under 0.05 eV/Å. Each method was then made self-consistent at that one structure and spin, from HSE06's orbitals. The contact term includes VASP's perturbative term for the core's polarisation at Mn, O and Ti, which VASP finds with a GGA's potential in every method. No zero-field splitting is given, since this method can't give one for spins on heavier atoms or on separate anions. The calculation is scalar-relativistic, with no spin–orbit coupling, and so has no g shift and no orbital term. It has no vibrations either. Nuclear spins, moments and abundances are from EasySpin's table, after Stone (IAEA INDC(NDS)-0658 and 0650).", "lab_check": "For transition-metal guests' own nuclei, the method missed its check against 28 measured couplings: HSE06's median error in a coupling's size was 39%, with 8 within 30%. DD-PBE0's was 39%, r²SCAN's 51% and PBEsol's 48%. Even the 16 d³ and d⁵ ions of V to Fe, which have little orbital moment, were all too small in size in HSE06, by 30 to 57%. The 5 d⁷ and d⁸ ions of Co, Ni and Cu, whose orbital term is left out, were all too large, by 15 to 216%. For nuclei other than transition-metal guests' own, the method passed its check against 73 measured couplings of 45 centres: HSE06's median error in a coupling's size was 7%, with 65 within 30%. DD-PBE0's was 7%, r²SCAN's 10% and PBEsol's 19%. HSE06's median error in 16 measured quadrupole couplings' sizes was 8%, and 58 of 71 centres had the point group of their source's model. Signs weren't checked, and many of the measured values were read from abstracts or from others' tables. Another 8 measured centres have no finished calculation.", "known_error": "In tests in HSE06 on a few centres, the largest coupling of the atom with the most spin changed by up to 7% in a cell twice as large (5 centres, in SiC, AlN, Si₃N₄ and HfO₂), by up to 3% with a higher cutoff and finer grids (9 centres), and by under 1% when relaxed further (10). In the first two of those tests, weaker couplings changed by up to 11% and 6%. All of those were at the Γ point. For five more centres in smaller cells of InGaZnO₄, In₂O₃ and ZnO, three of them at a mean-value point, the higher cutoff and finer grids changed none by over 4%. In narrower gaps the spin reaches further, and the errors are larger: for Se⁺ in Si, in PBEsol, 512 sites on a mesh changed the nearest Si's coupling by about 20%, and a weaker one by over a factor of two. Each PAW file was tested on a few small radicals or free ions, against all-electron X2C in PySCF in the same functional, with the coupling's operator by our own code. Each isotope below has VASP's error in a for the worst test with s-like spin, and for the worst with pure p or d spin, whose a comes from polarisation alone, where there was such a test. Those errors are percentages of the all-electron HSE06 value, and a positive one lies on the side away from zero. With p or d spin, much of r²SCAN's and PBEsol's difference from HSE06 in a is this error in the core's treatment, so b and the atoms' spins compare the functionals more fairly. The field gradients weren't tested in that way. Quadrupole couplings of B, Zn, Ga, Ge and In may be somewhat off. Searching 47 defects again, with three times the random moves, found a state that was over 0.1 eV lower at 5 of their 154 stable charges (3%), all in oxides.", "definitions": "Couplings are for H = S·A·I, with the state's whole spin S, and include the sign of the isotope's magnetic moment. The isotropic part a is the contact term. The axial part b is half of the dipolar principal value of largest size, so an axial tensor has a + 2b along its axis and a − b across it. At g = 2, 28.0 MHz splits a line by 1 mT. Vzz is the electric field gradient's principal value of largest size, and η is |Vxx − Vyy|/|Vzz|. In the methods other than HSE06, b and Vzz are from the principal values whose axes lie nearest to HSE06's. An atom's spin is the net spin, in electrons, of all the space that is nearer to it than to any other atom, so a vacancy's is shared among its neighbours. The parts by angular momentum are those within its PAW sphere, which misses much of a diffuse orbital and can take in some of a neighbour's. Places are in Å from the defect's middle. They and the axes are in the Cartesian frame of the primitive cell below. A small v is a vacancy.", "notes": ["Spin lies in the d shell of Mn. Except in high-spin d⁵ and octahedral d³, the missing orbital term can change its couplings by up to a factor of three, or even their sign."], "structure_in_HSE06": {"in_words": "One Mn lies on a 6-fold site of Ti, with 6 O at 2.07 to 2.11 Å.", "atoms_as_element_x_y_z_spin": ["Mn 0.00 0.00 0.00 4.51", "O -1.46 -1.47 0.00 0.02", "O 1.47 1.47 0.00 0.02", "O -0.95 0.95 1.64 0.04", "O 0.95 -0.95 1.63 0.04", "O -0.95 0.95 -1.64 0.04", "O 0.95 -0.95 -1.64 0.04"]}, "spin_on_all_atoms_by_element": {"HSE06": {"Mn": 4.51, "O": 0.22, "Ti": 0.27}, "DD-PBE0": {"Mn": 4.42, "O": 0.22, "Ti": 0.36}, "r²SCAN": {"Mn": 4.36, "O": 0.21, "Ti": 0.42}, "PBEsol": {"Mn": 4.19, "O": 0.28, "Ti": 0.53}}, "isotopes": {"⁵⁵Mn": {"I": "5/2", "γ/2π_MHz/T": 10.529, "Q_barn": 0.33, "natural_abundance_percent": 100.0, "tests_on_radicals": {"with pure d spin": {"all_electron_a_in_HSE06_MHz": -291, "VASP's_error_percent": {"HSE06": -9, "r²SCAN": 13, "PBEsol": 0}}}}, "¹⁷O": {"I": "5/2", "γ/2π_MHz/T": -5.774, "Q_barn": -0.0256, "natural_abundance_percent": 0.038, "tests_on_radicals": {"with s-like spin": {"all_electron_a_in_HSE06_MHz": -275, "VASP's_error_percent": {"HSE06": 3, "r²SCAN": 15, "PBEsol": 6}}, "with pure p spin": {"all_electron_a_in_HSE06_MHz": -58.8, "VASP's_error_percent": {"HSE06": 5, "r²SCAN": 69, "PBEsol": 19}}, "VASP's_error_in_b_in_HSE06_percent": 2}}, "⁴⁷Ti": {"I": "5/2", "γ/2π_MHz/T": -2.404, "Q_barn": 0.302, "natural_abundance_percent": 7.44, "tests_on_radicals": {"with pure d spin": {"all_electron_a_in_HSE06_MHz": 54.8, "VASP's_error_percent": {"HSE06": 21, "r²SCAN": -7}}, "with s-like spin": {"all_electron_a_in_HSE06_MHz": -40.1, "VASP's_error_percent": {"HSE06": -18, "r²SCAN": 28, "PBEsol": -20}}, "VASP's_error_in_b_in_HSE06_percent": 6}}}, "about_the_shells": "No symmetry was imposed on the runs. The approximate point group has those of the crystal's operations that keep the nearby atoms within 0.07 Å (0.2 Å in a flexible network, if its bonds match), and the main spins and their couplings within 15%, in HSE06 or on a mesh if one was run. Spins and tensors are averaged over it, since the supercell and its k-point often have less symmetry than the defect. Where they split like nuclei by more than that, the group found is too low. A shell is the nuclei of one element that lie about as far from the defect's middle and whose principal values match within about 5% of the largest, by symmetry or by chance. Its values are their mean, and its place, neighbours and axis are those of one of them. Only the defect's own atoms, those with the most spin and the most strongly coupled are given, and none that lies nearly as close to the defect's image in the next cell. The values are for one frozen structure, whose spin can be gathered on fewer atoms than ESR finds. A real centre that hops or tunnels between like distortions shows their average, and one on another of the host's sites may differ.", "approximate_point_group": "D2h", "shells": [{"nucleus": "⁵⁵Mn", "count": 1, "role": "the defect's own and the one with the most spin in HSE06", "place_Å": "0.00 0.00 0.00", "neighbours": "6 O at 2.07 to 2.11 Å", "spin_on_each_atom": {"HSE06": 4.51, "DD-PBE0": 4.416, "r²SCAN": 4.364, "PBEsol": 4.192}, "spin_in_its_sphere_in_HSE06": {"s": 0.019, "p": 0.022, "d": 4.433}, "isotropic_a_MHz": {"HSE06": -155, "DD-PBE0": -143, "r²SCAN": -124, "PBEsol": -121}, "core's_part_of_a_in_HSE06_MHz": -233, "axial_b_MHz": {"HSE06": 0.86, "DD-PBE0": 0.92, "r²SCAN": 1.1, "PBEsol": 0.93}, "principal_values_in_HSE06_MHz": [-156, -155, -153], "axis_of_b_in_HSE06": "0.00 0.00 1.00", "quadrupole_coupling_eQVzz/h_MHz": {"HSE06": 16.9, "DD-PBE0": 15.5, "r²SCAN": 15.0, "PBEsol": 12.5}, "η_in_HSE06": 0.29}, {"nucleus": "¹⁷O", "count": 4, "place_Å": "-0.95 0.95 1.64", "from_the_nearest_atom_with_the_most_spin_Å": 2.11, "neighbours": "2 Ti at 1.85 to 1.88 Å and 1 Mn at 2.11 Å", "spin_on_each_atom": {"HSE06": 0.037, "DD-PBE0": 0.038, "r²SCAN": 0.037, "PBEsol": 0.045}, "spin_in_its_sphere_in_HSE06": {"s": 0.003, "p": 0.008}, "isotropic_a_MHz": {"HSE06": -6.9, "DD-PBE0": -6.8, "r²SCAN": -7.37, "PBEsol": -6.12}, "core's_part_of_a_in_HSE06_MHz": 0.26, "axial_b_MHz": {"HSE06": -0.8, "DD-PBE0": -0.74, "r²SCAN": -0.72, "PBEsol": -0.69}, "principal_values_in_HSE06_MHz": [-8.5, -6.13, -6.08], "axis_of_b_in_HSE06": "-0.50 0.50 0.70", "quadrupole_coupling_eQVzz/h_MHz": {"HSE06": 1.32, "DD-PBE0": 1.23, "r²SCAN": 1.2, "PBEsol": 1.1}, "η_in_HSE06": 0.62}, {"nucleus": "¹⁷O", "count": 2, "place_Å": "-1.46 -1.47 0.00", "from_the_nearest_atom_with_the_most_spin_Å": 2.07, "neighbours": "2 Ti at 1.86 to 1.87 Å and 1 Mn at 2.07 Å", "spin_on_each_atom": {"HSE06": 0.024, "DD-PBE0": 0.023, "r²SCAN": 0.022, "PBEsol": 0.029}, "spin_in_its_sphere_in_HSE06": {"s": 0.003, "p": -0.01}, "isotropic_a_MHz": {"HSE06": -7.28, "DD-PBE0": -7.09, "r²SCAN": -7.13, "PBEsol": -6.14}, "core's_part_of_a_in_HSE06_MHz": -0.39, "axial_b_MHz": {"HSE06": -0.34, "DD-PBE0": -0.23, "r²SCAN": -0.18, "PBEsol": -0.14}, "principal_values_in_HSE06_MHz": [-7.95, -7.08, -6.8], "axis_of_b_in_HSE06": "0.71 0.71 0.00", "quadrupole_coupling_eQVzz/h_MHz": {"HSE06": -1.51, "DD-PBE0": -1.65, "r²SCAN": -1.66, "PBEsol": -1.86}, "η_in_HSE06": 0.71}, {"nucleus": "⁴⁷Ti", "count": 4, "place_Å": "-2.29 -2.30 1.46", "from_the_nearest_atom_with_the_most_spin_Å": 3.56, "neighbours": "6 O at 1.87 to 1.99 Å", "spin_on_each_atom": {"HSE06": 0.029, "DD-PBE0": 0.037, "r²SCAN": 0.043, "PBEsol": 0.053}, "spin_in_its_sphere_in_HSE06": {"p": 0.001, "d": 0.029}, "isotropic_a_MHz": {"HSE06": 0.28, "DD-PBE0": 0.36, "r²SCAN": 0.16, "PBEsol": 0.42}, "core's_part_of_a_in_HSE06_MHz": 0.35, "axial_b_MHz": {"HSE06": -0.14, "DD-PBE0": -0.15, "r²SCAN": -0.16, "PBEsol": -0.18}, "principal_values_in_HSE06_MHz": [0.52, 0.3, 0.0], "axis_of_b_in_HSE06": "0.60 0.60 -0.53", "quadrupole_coupling_eQVzz/h_MHz": {"HSE06": -27.2, "DD-PBE0": -26.3, "r²SCAN": -26.1, "PBEsol": -24.3}, "η_in_HSE06": 0.38}], "agreement_between_methods": {"about": "Each is against HSE06. The overlap is 1 − Σ|s − s′|/Σ(|s| + |s′|) over all atoms, and is 1 where their spins are the same. The counts and the mean are over the shells above that have a principal value of 5 MHz or more in HSE06, and the mean is of the changes' sizes, in the principal value whose axis lies nearest to that of HSE06's largest.", "DD-PBE0": {"overlap_of_the_atoms'_spins": 0.98, "shells_with_the_same_sign_of_a": "3 of 3", "same_strongest_shell": true, "mean_change_in_the_largest_principal_value_percent": 5}, "r²SCAN": {"overlap_of_the_atoms'_spins": 0.97, "shells_with_the_same_sign_of_a": "3 of 3", "same_strongest_shell": true, "mean_change_in_the_largest_principal_value_percent": 10}, "PBEsol": {"overlap_of_the_atoms'_spins": 0.94, "shells_with_the_same_sign_of_a": "3 of 3", "same_strongest_shell": true, "mean_change_in_the_largest_principal_value_percent": 18}}, "host_crystal": {"space_group": "P4_2/mnm", "primitive_cell_Å": ["0.0000 0.0000 2.9532", "4.5962 0.0000 0.0000", "0.0000 4.5962 0.0000"], "supercell_matrix": [[3, 0, 2], [-3, 2, 0], [-3, 0, 2]], "nearest_image_Å": 12.8}, "run_times": ["a rough start in PBEsol or PBEsol+U, an HSE06 relaxation, and the couplings in HSE06 and then in the three other methods, in VASP (144 atoms): 7,107 s on 16 vCPUs (AMD EPYC)."]}